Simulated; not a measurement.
{"fragment": "N", "formula": "N", "covered_by": "CH2CHCHCH2*, 2 in the cell, or 1.8 a nm²", "face": "Mo(110)", "about": "Part of a network of reactions for the thermal atomic layer deposition of Mo on itself. The slab was cut from the crystal at rev-vdW-DF2's lattice (a = 3.149 Å), and is 6.7 Å thick, with its lowest 50% of atoms held. In rev-vdW-DF2's tests of this slab with Cl, CO and an adatom, a finer k-mesh than the energies' moved an energy of adsorption by up to 0.03 eV (1.5%), a wider cell (where the site was the same) by 0.02 eV (0.8%), and more held layers by 0.02 eV (0.9%), where the percentages are of those energies' mean size. ", "method": "Plane-wave PAW DFT in our DFT code. rev-vdW-DF2 made the structures and vibrations, from starts that learned potentials proposed, and r²SCAN+rVV10, optB88-vdW and RPBE are single points on those structures. optB88-vdW is close kin to rev-vdW-DF2, so their agreement shows little. RPBE has no dispersion, so it binds large fragments too weakly, to the slab and to each other. A star marks what is adsorbed. Energies are electronic, with no zero-point energy unless they say so. PET-MAD ran with D3 dispersion. The slab is Mo64, with its lowest 32 atoms held, in a cell of 1.12 nm² by 22.5 Å, with a dipole correction. Its k-mesh is 2×2 shifted for structures and 3×3 for energies, which are extrapolated from a Gaussian smearing of 0.2 eV. Each energy had a search for lower electronic states. rev-vdW-DF2's also tested for a magnet, and the other methods have spin only where it found one. In a bond or a structure the slab's atoms are marked (s) and the layer's (l), and z is from the slab's highest atom under the layer alone. Atoms count as bonded within 1.22 times the sum of their covalent radii plus 0.1 Å, and hollows of different stacking aren't told apart. Wavenumbers are with the slab held still, so by the reduced mass the stretch of a bond to one of its atoms is too low, by up to about half where that atom is much the lighter. The layer is held still too, so the stretch of a heavy atom's bond to one of its light atoms can be several times too low. The layer's copies are spectators, and whatever the equation names is added to them. Every structure has that same count, which stay whole on the slab but are arranged anew, and its energy is taken against the layer alone, as its own search arranged it, which needn't be the lowest way. What is added can squeeze the spectators into the rest of a small cell, which can cost more than on a wide face at this coverage. Only a metal atom that is added, bare or in a complex, may bond to spectators, and not if one of its ligands is their like. Any other bond to one counts as another species, and so as another step. Whether such a layer would form, or last at a process's temperature, isn't tested here.", "the_layer_alone_in_rev-vdW-DF2": {"copies_by_their_bonds": {"C to 2 Mo (×4); H to 1 Mo": 1, "C to 1 Mo; C to 2 Mo (×2); C to 3 Mo; H to 1 Mo (×2)": 1}}, "known_errors": ["Against 9 binding energies of H, O and small molecules on Ru, Rh and Ir, derived from measurements, the mean absolute error was 0.33 eV (29% of the mean size) in rev-vdW-DF2, 0.49 (43%) in r²SCAN+rVV10, 0.33 (29%) in optB88-vdW and 0.29 (25%) in RPBE. In rev-vdW-DF2, all of them were too strong. RPBE's error is mostly that of NH₃ and two alkanes, which it binds too weakly or not at all. In rev-vdW-DF2, 7 differences between them of over 0.2 eV (0.61 on average) were 25% off, and 100% had the right sign. So rev-vdW-DF2 missed our pass mark (0.2 eV and 25%, with differences under 50% off and 85% right in sign). Trends between faces are barely tested. No measured case had a halogen, a precursor or a large ligand, or was on Mo or a compound.", "That check is of clean faces. Among spectators only two values were checked, water's binding among O on Ru and CO's barrier to burning among O on Rh (with 0.44 of a layer, against the measured 0.5), and the mean absolute error was 0.18 eV (20% of the mean size) in rev-vdW-DF2, 0.33 (37%) in r²SCAN+rVV10, 0.18 (21%) in optB88-vdW and 0.27 (30%) in RPBE. These are too few for a pass.", "A lower arrangement may exist. A fragment that is no step's reactant has seldom had such a start.", "Of 161 random states and tops on covered faces, a search twice as long from another seed found one lower by over 0.1 eV for 29 (18%), by 1.12 eV at most, and only a higher one for 25. It found one for 1 of the 2 that had none.", "In 14 random cases with no spin in the narrower cells, VASP's r²SCAN+rVV10 gave the saddles' heights over their two ends within 0.008 eV of this program's on average (1.0% of their mean size), and 0.04 eV at worst."], "search": "The learned potential PET-MAD relaxed 72 starts, and then 32 changes to the lowest. Some were set aside, as a spectator broke up (8 starts); it bonded to a spectator (1 start). Another learned potential relaxed the lowest again. DFT relaxed 5 of the proposed structures.", "reaction": "NH3(g) → N* + 1.5 H2(g)", "its_energy_eV": {"covered": {"rev-vdW-DF2": -1.08, "r²SCAN+rVV10": -1.11, "optB88-vdW": -1.13, "RPBE": -0.68, "range": "0.45 eV, 45% of their mean size (0.05 eV without RPBE)", "signs": "agree"}, "clean": {"rev-vdW-DF2": -0.95, "r²SCAN+rVV10": -0.95, "optB88-vdW": -1.01, "RPBE": -0.59}}, "rise_from_the_clean_face_eV": {"rev-vdW-DF2": -0.13, "r²SCAN+rVV10": -0.16, "optB88-vdW": -0.12, "RPBE": -0.1, "range": "0.06 eV, 47% of their mean size (0.04 eV without RPBE)", "signs": "agree"}, "in_rev-vdW-DF2": {"bonded": "N to 3 Mo", "bonded_on_the_clean_face": "N to 3 Mo", "bonds_to_the_slab_Å": {"N1–Mo(s)": [1.96, 1.98, 2.09]}, "bader_charge_e": -1.24, "work_function_eV": {"the_layer_alone": 3.87, "with_it": 3.92}, "wavenumbers_cm-1": "268 452 547", "to_the_nearest_spectators_Å": ["N1–H(l) 3.12", "N1–H(l) 4.82"], "structure_Å": "N1 0.00 0.00 1.00; Mo(s) 1.34 0.93 -0.08; Mo(s) -1.45 0.98 -0.14; Mo(s) -0.45 -1.60 -0.06; H(l) -0.50 2.72 2.44; H(l) 4.51 1.42 1.90"}, "run_times": ["a search for a fragment's layers with the learned potential PET-MAD (114 atoms): 840 s on 16 vCPUs (AMD EPYC).", "anneals by molecular dynamics, and relaxations with a learned potential, and not DFT (84 atoms): 120 s on one shared H100.", "relaxations with a learned potential, and not DFT, 2 runs (84 to 85 atoms): 2 s each on one shared H100.", "rev-vdW-DF2 relaxation of a slab in our DFT code, 9 runs (84 to 85 atoms): 75 to 251 s each on 16 vCPUs (AMD EPYC, Intel Xeon).", "rev-vdW-DF2 single point on a slab in our DFT code, with a search for lower electronic states, 4 runs (84 to 85 atoms): 33 to 478 s each on 16 vCPUs (AMD EPYC, Intel Xeon).", "a search for a fragment's poses with the learned potential PET-MAD (65 atoms): 31 s on 16 vCPUs (AMD EPYC).", "a search for a fragment's poses among spectators with the learned potential PET-MAD (85 atoms): 158 s on 16 vCPUs (AMD EPYC).", "r²SCAN+rVV10 single point on a slab in our DFT code, with a search for lower electronic states, 2 runs (84 to 85 atoms): 206 to 585 s each on 16 vCPUs (AMD EPYC, Intel Xeon).", "optB88-vdW single point on a slab in our DFT code, with a search for lower electronic states, 2 runs (84 to 85 atoms): 51 to 70 s each on 16 vCPUs (AMD EPYC).", "RPBE single point on a slab in our DFT code, with a search for lower electronic states, 2 runs (84 to 85 atoms): 57 to 65 s each on 16 vCPUs (AMD EPYC, Intel Xeon).", "rev-vdW-DF2 force constants of an adsorbate by finite differences in our DFT code (85 atoms): 273 s on 16 vCPUs (Intel Xeon)."]}